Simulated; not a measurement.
{"formula": "BaAg2SnTe3Se", "space_group": "P1", "property": "refractive index and optical absorption", "method": {"name": "r²SCAN+rVV10 by independent particles, moved to HSE06's gap, without excitons, local fields, phonons or spin–orbit coupling", "program": "dft", "known_error": "In our tests on 54 crystals with direct gaps over 1.2 eV, it missed the refractive index measured below the gap by 3% on average, while Abbe numbers were about a quarter too high, and absorption near the edge was often only half the measured."}, "notes": ["The onsets share the error of HSE06's gap. In our tests on 80 compounds of Cu or Ag, HSE06 missed the measured gap by 0.35 eV on average, and was usually too narrow.", "Coordinates of k are in the reciprocal axes of the conventional cell.", "The remaining notes are on the crystal's structure and ground state.", "r²SCAN+rVV10 puts Cu's and Ag's filled d levels too high, so such a compound's gap is typically 0.6 to 1.1 eV too narrow, and can close."], "caution": "Some of these results are doubtful; see the notes after them.", "values": {"refractive_index_at_long_wavelengths": 2.96, "electronic_permittivity": 8.76, "refractive_index_at_589_nm": 3.44, "refractive_index_at_589_nm_by_polarisation": {"at 35° from c": 3.13, "at 55° from c": 3.34, "at 38° from b": 3.81}, "birefringence_at_long_wavelengths": 0.294, "birefringence_at_589_nm": 0.682, "abbe_number": null, "onset_of_direct_absorption_at_1_per_μm_eV": 1.42, "onset_above_band_gap_eV": 0.76, "onset_of_direct_absorption_at_10_per_μm_eV": 2.02, "direct_absorption_at_589_nm_per_μm": 12, "efficiency_of_an_ideal_solar_cell_0.5_μm_thick_by_direct_absorption_percent": 14.9}, "structure": {"cell": {"a": 6.913, "b": 6.9, "c": 6.987, "alpha": 109.08, "beta": 115.9, "gamma": 102.51}, "sites": [["Ag", "1a", 0, 0, 0], ["Ag", "1a", 0.3768, 0.4158, 0.1493], ["Ba", "1a", 0.1834, 0.7509, 0.5073], ["Sn", "1a", 0.7131, 0.2148, 0.5096], ["Te", "1a", 0.1007, 0.5967, 0.916], ["Te", "1a", 0.3176, 0.267, 0.4892], ["Te", "1a", 0.6687, 0.2114, 0.0964], ["Se", "1a", 0.7298, 0.8581, 0.5378]], "relaxed_in": "r²SCAN+rVV10", "starting_structure": "a calculated one from the Open Quantum Materials Database"}, "ground_state": {"method": "r²SCAN+rVV10", "program": "dft", "energy_above_hull_meV_per_atom": 40, "magnetic_order": "none"}, "notes_on_the_results": {"notes": ["Every transition is moved up by 0.42 eV, which makes the least direct gap 0.66 eV, as in HSE06. That is also its band gap.", "The transition across r²SCAN+rVV10's least direct gap, at the zone-boundary point k = (0.5, 0.5, −0.5), is weak: its Kane energy 2|p|²/m is 0.13 eV, as a mean over polarisations. The first transition at that point whose mean Kane energy is 1 eV or more lies 1.93 eV higher.", "Direct absorption that is under 1 per μm, but can still matter in a thick piece, begins at the least direct gap of 0.66 eV.", "Some polarisation reaches 1 per μm at 0.68 eV, and at 1.59 eV all of them do, a spread of 0.91 eV. The first polarisation lies at 21° from c and the last at 45° from a, 46° apart. In between, the strongest absorption falls back to 1.0 per μm, at 1.08 eV.", "Up to 8 eV, the mean ε₂, smoothed, has peaks of 7.5 at 2.8 eV and 11 at 4.7 eV.", "Light of 589 nm lies above the direct gap, so the index there is the real part of a complex one, which we haven't tested and which can change fast with the wavelength. The mean index rises by 0.1024 from 656 to 486 nm, for an Abbe number of 23.8, which doesn't count, since the crystal absorbs at or near those wavelengths.", "Sunlight (AM1.5G) offers 61.1 mA/cm² above the band gap of 0.66 eV, of which a film 500 nm thick on a mirror, with no reflection at its front, absorbs 43.2. With only the radiative loss of a perfect absorber with that gap, a film's efficiency would be 14.9%. That is as uncertain as the absorption near the edge.", "The shift exceeds the gap that it corrects, so the strength of the absorption near the edge is uncertain. If p, d or f levels of Te form a band edge, spin–orbit coupling mixes them, which can brighten a weak or forbidden transition, though not one that parity forbids, and can shrink the spread between polarisations.", "The remaining notes are on the crystal's structure and ground state.", "The crystal's relaxation moved far from the starting structure."]}, "run_times": {"this_property": ["HSE06 single point with band energies, 2 runs (8 atoms, 4×4×4 k-mesh): 56 s (bands at 2 k-points) and 59 s (bands at 7 k-points) on 16 vCPUs (AMD EPYC).", "HSE06 single point (8 atoms, 4×4×4 k-mesh): 4.8 min on 16 vCPUs (AMD EPYC).", "r²SCAN+rVV10 single point with independent-particle optics, 2 runs (8 atoms, 5×5×5 k-mesh): 37 s (1 k-point for the optics, 17 empty bands) and 4.2 min (50 empty bands) on 16 vCPUs (AMD EPYC).", "Together these used 3.1 vCPU-hours."]}}